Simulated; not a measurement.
{"formula": "CuZn4Al", "space_group": "Fmmm", "property": "plasma frequency and Fermi velocity", "method": {"name": "r²SCAN", "program": "The DFT code and BoltzTraP2 26.3.1", "known_error": "In our tests on 28 metals, its plasma frequencies missed the measured ones by 13% in the median and were mostly too high, most of all in the magnets Fe and FeSn, at 1.7 and 2.6 times the measured."}, "notes": ["BoltzTraP2 interpolated the bands from 3736 irreducible k-points. The sums over the Fermi surface are at 300 K, without spin–orbit coupling. The plasma frequency is Drude's, unscreened. All electrons are taken to have one mean free path λ, which isn't calculated. Correlations that make electrons heavier are left out."], "values": {"plasma_frequency_eV": 6.06, "rms_fermi_velocity_1e5_m_per_s": 9.48, "resistivity_times_mean_free_path_1e-16_ohm_m2": 13.7, "lowest_plasma_frequency_eV": 5.62, "highest_plasma_frequency_eV": 6.55, "resistivity_times_mean_free_path_along_best_axis_1e-16_ohm_m2": 11.9, "resistivity_times_mean_free_path_along_worst_axis_1e-16_ohm_m2": 16.0}, "structure": {"cell": {"a": 8.506, "b": 8.919, "c": 9.478}, "sites": [["Cu", "8f", 0.25, 0.25, 0.25], ["Zn", "16m", 0, 0.1457, 0.1431], ["Zn", "16n", 0.1582, 0, 0.3622], ["Al", "8e", 0.25, 0.25, 0]], "relaxed_in": "r²SCAN", "starting_structure": "a calculated one from the Alexandria database"}, "ground_state": {"method": "r²SCAN", "program": "dft", "energy_above_hull_meV_per_atom": 79, "magnetic_order": "none"}, "notes_on_the_results": {"notes": ["The plasma frequency is 6.55 eV along b, 5.97 along a and 5.62 along c, with a root mean square of 6.06. On their own k-mesh, these sums have 0.23 states per eV and atom at the Fermi level.", "The resistivity times λ is 11.9 × 10⁻¹⁶ Ω m² along b, 13.7 along a and 16.0 along c, with a harmonic mean of 13.7."]}, "run_times": {"this_property": ["r²SCAN single point with band energies, 11 runs (12 atoms, 245 k-points): from 9 s (bands at 86 k-points) to 42 s (bands at 1,331 k-points) on 16 vCPUs, summing to 4.5 min.", "BoltzTraP2, band interpolation and Boltzmann transport, 4 runs (12 atoms, 6 bands): from 12 s (86 irreducible k-points) to 19 s (1,331 irreducible k-points) on 4 vCPUs (Intel Xeon), summing to 62 s.", "BoltzTraP2, band interpolation and Boltzmann transport (12 atoms, 6 bands, 3,736 irreducible k-points): 55 s on 32 vCPUs (AMD EPYC).", "Together these used 1.8 vCPU-hours."]}}